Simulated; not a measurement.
{"formula": "Tl3Pr2PmS6", "space_group": "C2/m", "property": "band gap", "method": {"name": "HSE06, without phonons or spin–orbit coupling, but for the values that name the coupling", "program": "our DFT code", "known_error": "In our tests on six semiconductors with 4f electrons in the core, HSE06's gap was narrower than the measured one, mostly an edge of absorption, by 0.35 eV on average and by up to 0.6."}, "notes": ["HSE06's band edges were sought on its k-mesh, at points where the ground state's bands lie at or near their edges, and where its own levels pointed to a narrower gap. So a place that symmetry doesn't fix is usually taken from those bands, and is only rough.", "Real 4f levels can lie within the gap, and absorb light below it.", "Coordinates of k are in the reciprocal axes of the conventional cell.", "The remaining notes are on the crystal's structure and ground state.", "Pr and Pm are calculated as trivalent, with their 4f electrons held in the core, so those moments and levels are left out. Their PAW files are pslibrary's, regenerated with an added f projector that was set by agreement with VASP.", "The ground state's values with spin–orbit coupling are our DFT code's without it, plus the changes that VASP finds in r²SCAN, since our DFT code can't add it with our PAW files that hold 4f electrons in the core."], "structure": {"cell": {"a": 7.204, "b": 12.478, "c": 7.804, "beta": 107.92}, "sites": [["Tl", "2a", 0, 0, 0], ["Tl", "4g", 0, 0.333, 0], ["Pr", "4h", 0, 0.1667, 0.5], ["Pm", "2d", 0, 0.5, 0.5], ["S", "4i", 0.2404, 0, 0.7087], ["S", "8j", 0.234, 0.3354, 0.7078]], "relaxed_in": "r²SCAN+rVV10", "starting_structure": "a calculated one from the Alexandria database"}, "values": {"band_gap_eV": 2.15, "gap_type": "indirect", "valence_top_at": "zone-boundary point k = (0, 0, 0.5)", "conduction_bottom_at": "zone-boundary point k = (0.5, 0.5, −0.5)", "least_direct_gap_eV": 2.76, "least_direct_gap_at": "near k = (0, 0.11, 0.5)", "band_gap_with_spin_orbit_eV": 2.14, "least_direct_gap_with_spin_orbit_eV": 2.59}, "ground_state": {"method": "r²SCAN+rVV10", "program": "our DFT code", "energy_above_hull_meV_per_atom": 0, "band_gap_eV": 1.73, "band_gap_with_spin_orbit_eV": 1.73, "magnetic_order_without_4f_moments": "none"}, "notes_on_the_results": {"notes": ["The gap with spin–orbit coupling is HSE06's, less the 0.01 eV that the coupling takes from the gap in VASP's r²SCAN on this structure. That is only an estimate. The least direct gap with it is estimated in the same way. The coupling can't be added in our DFT code, since our PAW files with 4f electrons in the core are only scalar-relativistic."]}, "run_times": {"this_property": ["Our DFT code, HSE06 single point with band energies (12 atoms, 30 k-points, bands at 7 k-points): 4.7 min on 16 vCPUs (Intel Xeon)."]}}